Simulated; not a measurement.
{"formula": "HgGa4As4Se", "space_group": "R3m", "property": "self-trapping of a carrier as a small polaron", "of": {"carrier": "electron"}, "method": {"name": "r²SCAN+rVV10 supercell at one k-point, searched from several distortions in PBEsol, with the carrier's self-interaction avoided by taking its energy from an orbital of the distorted, neutral cell and its forces from a run with a twentieth of it", "program": "VASP 6.6.1, with our DFT code for the permittivities", "known_error": "In 34 cases in oxides and halides, of which only three were free holes, it agreed with measurement on whether a carrier traps itself."}, "notes": ["A starting distortion around a single atom was calculated for Ga, and for no other element. A lower state may have been missed, since the starting structures covered three of the four sites of Ga.", "Only a few of the crystal's bonds and sites were distorted, so a trap elsewhere isn't ruled out.", "The values leave out spin–orbit coupling.", "The remaining notes are on the crystal's structure and ground state.", "Without spin–orbit coupling, a narrow gap in r²SCAN+rVV10 of a compound of Sb, Te, Hg or Tl can be too wide as well as too narrow.", "With spin–orbit coupling a gap in r²SCAN+rVV10 is usually too narrow, so it needn't be nearer the real one than the gap without."], "values": {"trapping_energy_eV": 0.0}, "structure": {"cell": {"a": 4.026, "c": 50.365}, "sites": [["Hg", "3a", 0, 0, 0], ["Ga", "3a", 0, 0, 0.1949], ["Ga", "3a", 0, 0, 0.3992], ["Ga", "3a", 0, 0, 0.5925], ["Ga", "3a", 0, 0, 0.7971], ["As", "3a", 0, 0, 0.0503], ["As", "3a", 0, 0, 0.2436], ["As", "3a", 0, 0, 0.4479], ["As", "3a", 0, 0, 0.8457], ["Se", "3a", 0, 0, 0.6402]], "relaxed_in": "r²SCAN+rVV10", "starting_structure": "a calculated one, made by putting other elements into a structure from the Materials Project or the Crystallography Open Database and relaxing it with the learned potential PET-OMat"}, "ground_state": {"method": "r²SCAN+rVV10", "program": "our DFT code", "energy_above_hull_meV_per_atom": 17, "magnetic_order": "none"}, "notes_on_the_results": {"notes": ["The supercell has 70 atoms, and its images lie 10.7 Å apart. In that cell, at one mean-value k-point, away from Γ, VASP relaxed four starting distortions with PBEsol, in which none bound the electron, and then the likeliest of them with r²SCAN+rVV10. In r²SCAN+rVV10, at that k-point, the undistorted cell's lowest empty orbital is 48% on Ga, 31% on As, 15% on Hg and 7% on Se, counting only what lies within spheres about the atoms, which would miss much of it if it is s-like.", "No self-trapped electron was found. From the likeliest starting structure it spread too far to count as localised in both functionals, even when the forces that it exerts on the atoms were artificially increased. So the trapping energy is given as 0. A large polaron, wider than the cell, isn't ruled out."]}, "run_times": {"this_property": ["Our DFT code, r²SCAN single point, 2 runs (10 atoms): 11 s (49 k-points) and 15 s (196 k-points) on 4 vCPUs (AMD EPYC).", "Our DFT code, r²SCAN single point with band energies (10 atoms, 121 k-points, bands at 88 k-points): 20 s on 16 vCPUs (AMD EPYC).", "Our DFT code, r²SCAN single point with band energies (10 atoms, 121 k-points, bands at 3 k-points): 15 s on 4 vCPUs (AMD EPYC).", "Our DFT code, r²SCAN DFPT Γ-point phonons, permittivity and Born charges with their ground state (10 atoms, 196 k-points, further k-points of its own for the field's response): 3.1 min on 16 vCPUs (AMD EPYC)."]}}